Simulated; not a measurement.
{"formula": "Pd2GeO6", "space_group": "Pnnm", "property": "spin–orbit splittings at the band edges", "method": {"name": "r²SCAN with spin–orbit coupling", "program": "dft", "known_error": "In our tests on 11 semiconductors with no atom heavier than tellurium, r²SCAN's split-off energies were typically 5% under the measured ones (in Carrier and Wei, arXiv:cond-mat/0403409), while its gaps are usually too narrow, and its spin splittings have had only one test against measurement (Sakano et al., arXiv:1205.3005)."}, "notes": ["The bands, and so the gap, were made self-consistent with spin–orbit coupling, with no atom moved.", "The crystal has an inversion, which with time reversal keeps every level twofold, so no band's spins are split.", "Coordinates of k are in the reciprocal axes of the conventional cell."], "caution": "The crystal's structure or ground state is in some doubt; see the notes after the results.", "structure": {"cell": {"a": 4.321, "b": 5.057, "c": 8.546}, "sites": [["Pd", "4e", 0, 0, 0.1779], ["Ge", "2c", 0, 0.5, 0], ["O", "4g", 0.2214, 0.1767, 0], ["O", "8h", 0.2482, 0.6688, 0.1539]], "relaxed_in": "r²SCAN", "starting_structure": "a calculated one from the Open Quantum Materials Database"}, "values": {"r²SCAN_gap_without_the_coupling_eV": 0.53, "r²SCAN_gap_with_the_coupling_eV": 0.51, "valence_top_at": "zone-boundary point k = (0, 0.5, 0.5)", "conduction_bottom_at": "near k = (0.01, 0.28, 0)", "valence_spin_splitting_meV": 0, "valence_spin_splitting_coefficient_α_eV_Å": 0, "conduction_spin_splitting_meV": 0, "conduction_spin_splitting_coefficient_α_eV_Å": 0}, "ground_state": {"method": "r²SCAN", "program": "dft", "energy_above_hull_meV_per_atom": 47, "magnetic_order": "none"}, "notes_on_the_results": {"notes": ["Without the coupling, neither edge is a threefold level that lies clear of the other bands, so no split-off energy is given.", "The remaining notes are on the crystal's structure and ground state.", "In our tests on compounds of Rh, Ir, Pd, Pt or Au with oxygen or a halogen, so narrow a gap in r²SCAN was typically 45 to 65% narrower than HSE06's, which may itself be too wide."]}, "run_times": {"this_property": ["r²SCAN+SOC single point with band energies (18 atoms, 80 k-points, with a search for the band edges over many further k-points): 14 s on 16 vCPUs (AMD EPYC)."]}}